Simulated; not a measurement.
{"formula": "ScZr2Mn", "space_group": "I4/mmm", "property": "magnetic moments under pressure", "method": {"name": "r²SCAN, from cells of slightly less and more volume with the shape and atoms relaxed, at 0 K", "program": "dft", "known_error": "In our tests of r²SCAN on three strongly magnetic metals, the net moment's fall with pressure was within 12% of the measured one in two of them, but three times too small in YFe₂, and in 29 crystals whose d ln m/d ln V was 1 or more, another meta-GGA found no magnetic order in half, and typically differed by a factor of two in the rest."}, "notes": ["The remaining notes are on the crystal's structure and ground state.", "r²SCAN can give a metal moments that are too large, or that the real one lacks, and can choose the wrong order."], "caution": "The crystal's structure or ground state is in some doubt; see the notes after the results.", "structure": {"cell": {"a": 4.384, "c": 8.88}, "sites": [["Sc", "2a", 0, 0, 0], ["Zr", "4d", 0, 0.5, 0.25], ["Mn", "2b", 0, 0, 0.5]], "relaxed_in": "r²SCAN", "starting_structure": "a calculated one from the Alexandria database"}, "values": {"log_moment_slope_with_log_volume": 0.58, "hydrostatic_bulk_modulus_GPa": 73.8}, "ground_state": {"method": "r²SCAN", "program": "dft", "energy_above_hull_meV_per_atom": 103, "magnetic_order": "antiferromagnetic"}, "notes_on_the_results": {"notes": ["With 2% less and more volume (steps of 0.02 in ln V), and the shape and atoms relaxed, in the same magnetic order, the pressure changes by +1.53 and −1.42 GPa, which is a bulk modulus of 73.8 GPa. Each 1% of volume changes a by 0.35% and c by 0.30%.", "The integral of the spin density's size, which is 1.49 μB per atom, changes by −1.18% when squeezed and by +1.15% when stretched, so d ln m/d ln V is 0.58.", "The remaining notes are on the crystal's structure and ground state.", "The crystal's relaxation moved far from the starting structure.", "The crystal's relaxation began in space group Immm with 4 atoms in the primitive cell, and ended within 0.03 Å of the higher symmetry of space group I4/mmm."]}, "run_times": {"this_property": ["r²SCAN relaxation in a fixed cell, 7 runs (8 atoms, 512 k-points, spin-polarised, 1 step): 10 to 33 s each on 16 vCPUs (Intel Xeon), summing to 2.2 min."]}}